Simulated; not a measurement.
{"formula": "Nb2Se3", "space_group": "C2/m", "property": "Bader charges", "method": {"name": "r²SCAN+rVV10, with Bader's analysis of the density", "program": "our DFT code", "known_error": "In our tests on over 100 crystals, our DFT code's and VASP's mean charges of an element differed by 0.01 e in the median, and by about 0.3 e at most, in perchlorates, where our DFT code's match a calculation with all the electrons."}, "notes": ["Sites are numbered by element in the order of the structure's list, and are given only where an element's atoms differ by 0.05 e or more.", "A Bader charge is not an oxidation state: in a salt it's usually smaller, and in an alloy it also counts how the atoms share the space.", "Our own script averages the atoms' charges, and gives any maximum of the density on a bond between two like atoms of a non-metal or metalloid to those atoms.", "Electrons between the atoms, as in an electride, count as an atom's unless the density has a maximum there."], "caution": "The crystal's structure or ground state is in some doubt; see the notes after the results.", "values": {"mean_charges_e": {"Nb": 1.23, "Se": -0.82}, "charges_of_unlike_sites_e": {"Nb1": 1.27, "Nb2": 1.2, "Se1": -0.89, "Se2": -0.79, "Se3": -0.79}, "mean_basin_volumes_Å3": {"Nb": 14.6, "Se": 27.7}}, "structure": {"cell": {"a": 13.403, "b": 3.352, "c": 11.928, "beta": 123.01}, "sites": [["Nb", "4i", 0.0864, 0, 0.1396], ["Nb", "4i", 0.2507, 0, 0.6058], ["Se", "4i", 0.0828, 0, 0.3527], ["Se", "4i", 0.3183, 0, 0.2869], ["Se", "4i", 0.3967, 0, 0.0273]], "relaxed_in": "r²SCAN+rVV10", "starting_structure": "a calculated one from the Alexandria database"}, "ground_state": {"method": "r²SCAN+rVV10", "program": "our DFT code", "energy_above_hull_meV_per_atom": 91, "magnetic_order": "none"}, "notes_on_the_results": {"notes": ["The remaining notes are on the crystal's structure and ground state.", "Another structure of this formula, a measured one (COD 2107255) in space group P2_1/m, lies 62 meV per atom below the crystal."]}, "run_times": {"this_property": ["Our DFT code, r²SCAN+rVV10 single point with Bader charges (10 atoms, 432 k-points): 20 s on 16 vCPUs (AMD EPYC)."]}}